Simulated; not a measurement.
{"formula": "MnGeON", "space_group": "P4/nmm", "property": "magnetocrystalline anisotropy and orbital moments", "method": {"name": "r²SCAN with spin–orbit coupling, in the projected form, by second variation, summed by tetrahedra", "program": "dft", "known_error": "On 20 ferromagnetic metals in our tests, given their measured structures and orders, it had the measured easy direction for 16 and the anisotropy constant within a factor of two for 10, but another order can reverse its sign. r²SCAN has no unique form for spins that can tilt. On 60 random magnets with small cells, in the DFT code but with smearing, older PAW data and coarser k-meshes, the spin–orbit part in its multicollinear form, which we trust less, differed from the projected form's by a median of 21%, and had the other sign for 6. In the projected form, second variation came within 10% of self-consistent runs for 56 of the 58 of those that had both."}, "notes": ["In the calculated order, spins are opposed in all of the Mn–Mn pairs at 2.59 Å and in none at 3.66 Å. The real crystal's pattern can be another.", "The anisotropy is for 0 K, and includes the dipolar energy. We haven't tested the orbital moments against measurements.", "The remaining notes are on the crystal's structure and ground state.", "r²SCAN+rVV10 can give a metal moments that are too large, or that the real one lacks, and can choose the wrong order."], "caution": "The crystal's structure or ground state is in some doubt; see the notes after the results.", "values": {"anisotropy_constant_MJ_per_m3": 1.43, "anisotropy_energy_meV_per_magnetic_atom": 0.49, "easy_axis": "c", "direction_is_clear_of_the_k_point_error": true, "orbital_moments_μB": {"spins along c": {"Mn": -0.011}, "spins along a": {"Mn": 0.001}}}, "structure": {"origin_choice": 2, "cell": {"a": 3.658, "c": 8.146}, "sites": [["Mn", "2a", 0.75, 0.25, 0], ["Ge", "2c", 0.25, 0.25, 0.3772], ["O", "2b", 0.75, 0.25, 0.5], ["N", "2c", 0.25, 0.25, 0.9292]], "relaxed_in": "r²SCAN+rVV10", "starting_structure": "a calculated one from the Open Quantum Materials Database"}, "ground_state": {"method": "r²SCAN+rVV10", "program": "dft", "energy_above_hull_meV_per_atom": 349, "magnetic_order": "antiferromagnetic"}, "notes_on_the_results": {"notes": ["Spin–orbit coupling is added to the collinear state by second variation. In r²SCAN the spin moments within atomic spheres are Mn ±2.89 μB.", "The easy axis is c. Spins at right angles to it, along a, cost 0.49 meV per magnetic atom more, so K = 1.43 MJ/m³, to within about 0.03 from the k-points and how they are summed.", "In meV per magnetic atom, the energy along a less that along c is made of +0.44 from spin–orbit coupling in second variation with smearing, −0.01 from removing the smearing and +0.06 from the dipolar fields between the atoms (without a sample's shape). Half the change in each element's spin–orbit energy is Mn +0.45, Ge +0.00, O +0.00, N +0.00. That splits what two elements cause together equally between them, and would add up to the first part if second order were exact.", "Orbital moments are means over a site's atoms, projected on orthogonalised (Löwdin) atomic orbitals, in second variation, and positive where parallel to the atom's spin.", "The dipolar part is summed over the spin density of the run without spin–orbit coupling. It leaves out each atom's field on itself, taking an atom to be all the points that lie nearest to it. With touching spheres as the atoms, it would be +0.09 meV per magnetic atom, in place of +0.06.", "In its projected form, r²SCAN sees the spin density only along the direction that is being tested, so a tilt of the spins away from that direction has no exchange field.", "The finest k-mesh has 3,456 points. The directions' energies are summed on it by tetrahedra, which have no smearing but converge more slowly with the k-mesh. The density, the spin and orbital moments and the elements' shares have a Gaussian smearing of 0.1 eV. The PAW data and the cutoff, of 594 eV, are the defaults of the DFT code.", "The remaining notes are on the crystal's structure and ground state.", "Another structure of this formula, one from OQMD in space group Pmc2_1, lies 8 meV per atom below the crystal.", "The ground state's bands, in r²SCAN+rVV10, touch or overlap only slightly, and that functional can close a real gap."]}, "run_times": {"this_property": ["r²SCAN single point (8 atoms, 432 k-points, spin-polarised): 35 s on 4 vCPUs (Intel Xeon).", "NumPy and SciPy, dipolar sum over the spin density: 6 s on 4 vCPUs (Intel Xeon).", "r²SCAN single point with force-theorem magnetic anisotropy, continued from the converged state (8 atoms, 432 k-points, 3,456-point k-mesh for the non-self-consistent bands, spin-polarised): 3.9 min on 4 vCPUs (Intel Xeon).", "Together these used 18 vCPU-minutes."]}}